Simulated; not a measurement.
{"formula": "TiSnSe", "space_group": "P4/nmm", "property": "optical response and colour of a metal", "method": {"name": "r²SCAN", "program": "dft", "known_error": "In our tests on 21 metals, its reflectance near 633 nm missed the measured one by 4 percentage points in the median, but by 19 to 28 in copper, TiN and AuAl₂, and in an earlier test by 38 in VN."}, "notes": ["The spectrum is that of independent particles, without local fields or spin–orbit coupling. The free electrons' damping isn't calculated, but taken as 0.1 eV. The transitions between bands are smeared by 0.1 eV, and their lifetimes, which would smooth peaks and dips, are left out.", "A reflectance is a flat surface's at normal incidence, and the colour is that of its mirror reflection in daylight. They and ε are means over polarisations. The film is free-standing and has that mean ε, and the sunlight is AM1.5G. The sphere is far smaller than the wavelength, and a value for a range is a mean over photon energy.", "These are the figures of the magnetic order that is given, and can change much with that order. The plasma energy and colour can be far off if the moments are false.", "The lowest plasmon is taken as the first energy at which ε₁ rises through zero with an ε₂ under 2, or under 5 if that zero is sharp. The strongest peak of energy loss can lie far higher. Over 8 eV ε₁ often grazes zero, so the plasmon can be many eV wide, and another zero could have counted. Its energy hasn't been tested against measurement."], "caution": "The crystal's structure or ground state is in some doubt; see the notes after the results.", "values": {"unscreened_plasma_energy_of_free_electrons_eV": 2.85, "least_unscreened_plasma_energy_over_polarisations_eV": 0.6, "polarisation_of_plasmon_and_onset": "across c", "lowest_plasmon_eV": 17.54, "interband_onset_eV": null, "reflectance_percent": {"450 nm": 54, "550 nm": 51, "633 nm": 49, "650 nm": 48}, "permittivity_at_633_nm": {"ε1": 16, "ε2": 20}, "interband_ε2": {"0.5 eV": 6.8, "0.75 eV": 11, "1 eV": 17, "1.25 eV": 20, "1.5 eV": 19, "2 eV": 21, "3 eV": 25, "5 eV": 9.6}, "colour_CIELAB": {"L*": 77, "a*": -1, "b*": -3, "C*": 4}, "sunlight_absorbed_by_an_opaque_piece_percent": 50, "daylight_through_a_10_nm_film_percent": 18, "width_of_hyperbolic_range_eV": 0.24, "absorption_of_a_small_sphere_in_water_um2_per_um3": {"400 to 700 nm": 8.0, "700 to 1350 nm": 3.6}, "mean_interband_ε2_from_800_to_2500_nm": 15}, "structure": {"origin_choice": 2, "cell": {"a": 3.899, "c": 8.027}, "sites": [["Ti", "2c", 0.25, 0.25, 0.2829], ["Sn", "2a", 0.75, 0.25, 0], ["Se", "2c", 0.25, 0.25, 0.6182]], "relaxed_in": "r²SCAN", "starting_structure": "a guess, made by putting other elements into a known structure and scaling its cell"}, "ground_state": {"method": "r²SCAN", "program": "dft", "energy_above_hull_meV_per_atom": 287, "magnetic_order": "ferromagnetic", "kind_of_order_is_decided_in_this_method": false}, "notes_on_the_results": {"notes": ["The free electrons' plasma energy is 2.85 eV (3.5 across c and 0.6 along c). The plasmon is given for light polarised across c, where the crystal conducts best. That polarisation's ε₁ first rises through zero at 0.62 eV, but with an ε₂ of 9.4 that is too damped to count as a plasmon. The lowest zero that is sharp, or has little loss, is the plasmon at 17.54 eV.", "Up to 8 eV, the mean ε₂ of the transitions between bands has a local peak of 27 at 2.8 eV. For light polarised across c, the ε₂ of the transitions between bands is already over 1 at 0.3 eV, the lowest energy that is looked at, so no onset is given. A clear window, in which it stays under 1 just above the plasmon, is looked for only where the plasmon lies under 5 eV.", "At 633 nm, depending on the polarisation, it reflects 46% across c and 54% along c, a contrast of 8 points.", "Between 0.5 and 5 eV, a small sphere of it in water absorbs with its most prominent peak at 0.60 eV, where its cross-section for each volume is 4.7 μm² per μm³ and ε is −2.5 + 9.5i for the polarisation that absorbs most. By 5 eV that cross-section has risen further, to 53. The sphere's plasmon needs ε₁ near −3.5 and a small ε₂.", "From 0.3 eV, the lowest energy that is looked at, to 0.54 eV the crystal is hyperbolic: ε₁ is negative for one polarisation and positive for another, and in both larger in size than ε₂. The loss matters least at 0.36 eV, where ε is −61 + 30i across c and 36 + 9.0i along c. Its upper end is set by the negative ε₁, and just beyond it ε is −9.8 + 11i across c.", "The remaining notes are on the crystal's structure and ground state.", "The magnetic order is undecided, since the lowest states are too close to rank with confidence. DFT often gives a metal weak moments that the real one lacks, so this one's may not be real."]}, "run_times": {"this_property": ["r²SCAN single point with independent-particle optics (6 atoms, 784 k-points, 196-point k-mesh for the optics, 89 bands, k·p interpolation between the k-points, spin-polarised): 61 s on 4 vCPUs (AMD EPYC)."]}}